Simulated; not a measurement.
{"formula": "MgCd2ZnTe4", "space_group": "I-4", "property": "lattice thermal conductivity", "of": {"temperature_K": 300}, "method": {"name": "the phonons' Boltzmann equation with three-phonon, four-phonon and isotope scattering, and wave-like tunnelling between branches, on forces from r²SCAN+rVV10", "program": "The DFT code, phono3py 4.13 and FourPhonon 1.3, with our own scripts for the force constants", "known_error": "In our test of r²SCAN near 300 K on 44 crystals that are bonded in three dimensions, it lay typically 13% above single crystals' measured values and 50% above polycrystals', and one in ten was off by a factor of 2."}, "notes": ["Mg and Cd are ordered here on sites with like surroundings, over which a real sample may mix them at random. The conductivity is the ordered model's. Scattering by disorder is left out, so the disordered alloy's may be several times lower, above all where it mixes unlike masses.", "The conductivity is a mean over directions, for the perfect lattice as it is at 0 K, whether or not that survives to this temperature.", "The force constants were fitted to the forces in 178 randomly displaced supercells, with Born charges found by perturbation theory with r²SCAN.", "The strongest bonds set the cubic forces' share, which says little of a loosely held atom.", "The carriers' medians are weighted by the heat that each mode carries, and that of the free path needn't be the product of the other two. These medians follow whichever modes still carry the heat, so more scattering can raise them.", "Branches are counted from the lowest at each wavevector.", "The phonons' mesh has 1,210 wavevectors, and a listed mode's share of the heat is that of all its equivalent wavevectors together. The modes nearest Γ also stand for the longer waves that the mesh misses, so their shares, and those of the lowest frequencies, depend on the mesh. The four-phonon rates are sampled at random, so the lifetime and share of a mode that is scattered mostly that way can be far off.", "Tunnelling between branches is in the conductivity, and is left out of the shares of the heat and of the medians.", "The grains' walls are taken to scatter every phonon. The values by axis within one grain have the bulk crystal's tunnelling.", "An element's sites are numbered in the order in which the structure lists them.", "Wavevectors q are in the reciprocal axes of the conventional cell.", "The values leave out spin–orbit coupling.", "The remaining notes are on the crystal's structure and ground state.", "The gap in r²SCAN+rVV10 is typically 20 to 30% too narrow, by our tests.", "With spin–orbit coupling a gap in r²SCAN+rVV10 is usually too narrow, so it needn't be nearer the real one than the gap without."], "structure": {"cell": {"a": 6.387, "c": 12.766}, "sites": [["Mg", "2a", 0, 0, 0], ["Cd", "2b", 0, 0, 0.5], ["Cd", "2c", 0, 0.5, 0.25], ["Zn", "2d", 0, 0.5, 0.75], ["Te", "8g", 0.2345, 0.2593, 0.8711]], "relaxed_in": "r²SCAN+rVV10", "starting_structure": "a calculated one from the Open Quantum Materials Database"}, "values": {"conductivity_W_per_m_K": 4.7, "conductivity_by_axis_W_per_m_K": {"a": 4.8, "b": 4.8, "c": 4.4}, "isotopically_pure_conductivity_W_per_m_K": 4.8, "conductivity_in_100_nm_grains_W_per_m_K": 2.0, "conductivity_by_axis_within_one_100_nm_grain_W_per_m_K": {"a": 2.1, "b": 2.1, "c": 1.8}, "frequency_below_which_heat_is_carried_in_100_nm_grains_cm-1": {"50%": 33, "90%": 87}, "percent_of_heat_by_the_lowest_three_branches_in_100_nm_grains": 59, "lattice_thermal_diffusivity_mm2_per_s": 3.8, "isochoric_heat_capacity_MJ_per_m3_K": 1.23, "heat_carriers": {"median_free_path_nm": 190, "median_speed_km_per_s": 1.7, "median_lifetime_ps": 93, "percent_of_heat_capacity_that_carries_half_the_heat": 0.52}, "frequency_below_which_heat_is_carried_cm-1": {"50%": 23, "90%": 58}, "percent_of_heat_by_frequency_cm-1": {"0 to 10": 11, "10 to 20": 34, "20 to 30": 24, "30 to 40": 13, "40 to 50": 5, "50 to 60": 4, "60 to 70": 2, "70 to 80": 2, "80 to 90": 2, "over 90": 4}, "percent_of_heat_by_branch": {"1": 30, "2": 30, "3": 21, "4": 2, "5": 3, "6": 2, "7 to 24": 12}, "modes_that_carry_the_most_heat": [{"branch": 3, "at": "q = (1/11, 0, 0)", "equivalent_wavevectors": 4, "frequency_cm-1": 16, "speed_km_per_s": 3.2, "lifetime_ps": 250, "percent_of_heat": 5.3}, {"branch": 2, "at": "q = (1/11, 0, 0)", "equivalent_wavevectors": 4, "frequency_cm-1": 9, "speed_km_per_s": 1.9, "lifetime_ps": 650, "percent_of_heat": 4.7}, {"branch": 1, "at": "q = (1/11, 0, 0)", "equivalent_wavevectors": 4, "frequency_cm-1": 9, "speed_km_per_s": 1.9, "lifetime_ps": 570, "percent_of_heat": 4.2}, {"branch": 3, "at": "q = (1/11, 0, 1/5)", "equivalent_wavevectors": 8, "frequency_cm-1": 25, "speed_km_per_s": 3.3, "lifetime_ps": 93, "percent_of_heat": 3.8}, {"branch": 3, "at": "q = (0, 0, 1/5)", "equivalent_wavevectors": 2, "frequency_cm-1": 17, "speed_km_per_s": 3.2, "lifetime_ps": 260, "percent_of_heat": 3.1}, {"branch": 2, "at": "q = (1/11, 0, 1/5)", "equivalent_wavevectors": 8, "frequency_cm-1": 15, "speed_km_per_s": 2.0, "lifetime_ps": 200, "percent_of_heat": 3.0}, {"branch": 3, "at": "q = (1/11, 1/11, 0)", "equivalent_wavevectors": 4, "frequency_cm-1": 24, "speed_km_per_s": 3.4, "lifetime_ps": 130, "percent_of_heat": 2.6}, {"branch": 2, "at": "q = (0, 0, 1/5)", "equivalent_wavevectors": 2, "frequency_cm-1": 10, "speed_km_per_s": 1.9, "lifetime_ps": 540, "percent_of_heat": 2.2}], "heat_capacity_weighted_anharmonic_linewidth_percent_of_frequency": 1.5, "cubic_forces_at_classical_thermal_displacements_percent_of_harmonic": 23, "four_phonon_percent_of_heat_carrying_phonons_scattering": 21, "tunnelling_percent_of_conductivity": 2}, "ground_state": {"method": "r²SCAN+rVV10", "program": "dft", "energy_above_hull_meV_per_atom": 8, "magnetic_order": "none"}, "notes_on_the_results": {"notes": ["The conductivity would be 30% higher without four-phonon scattering, and 1% lower in the relaxation-time approximation.", "Our own correction for the longest sound waves, which phono3py's mesh samples poorly, gives 15% of the conductivity.", "Tunnelling isn't calculated again for the mean values without four-phonon scattering, with one isotope of each element and in grains, but is held at 0.07 W/(m K).", "By the fitted force constants, the lowest optical mode at Γ is 40 cm⁻¹, moving the atoms mostly perpendicular to c, with 48% of its kinetic energy on Cd (25% on Cd1 and 23% on Cd2) and 46% on Te; and the lowest mode of the waves that double the cell, at q = (1/2, 1/2, 0), is 31 cm⁻¹, with 49% of its kinetic energy on Te and 45% on Cd (26% on Cd1 and 19% on Cd2). Under 40 cm⁻¹ the fit can be off by tens of cm⁻¹, and can hide a weak instability.", "A separate calculation of its harmonic spectrum, by frozen waves, found no imaginary mode at its own wavevectors."]}, "run_times": {"this_property": ["Drawing of randomly displaced supercells: 1 s on 4 vCPUs (AMD EPYC).", "r²SCAN+rVV10 single point, 162 runs: from 6 s (24 atoms, 12 k-points) to 31 s (40 atoms, 12 k-points) on 16 vCPUs (AMD EPYC), summing to 40 min.", "r²SCAN+rVV10 single point, 20 runs (24 atoms, 9 k-points): 23 to 39 s each on 4 vCPUs (AMD EPYC), summing to 9.9 min.", "r²SCAN DFPT permittivity and Born charges with their ground state (8 atoms, 75 k-points, 7×7×7 k-mesh for the density and further k-points of its own for the field's response): 54 s on 16 vCPUs (AMD EPYC).", "phono3py and FourPhonon, phonon Boltzmann transport with three-phonon scattering and randomly sampled four-phonon processes, after a fit of force constants to given forces (8 atoms, 1,210 three-phonon q-points): 3.9 min on 16 vCPUs (AMD EPYC).", "Together these used 13 vCPU-hours."]}}